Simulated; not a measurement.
{"formula": "Ba6P2NSe", "space_group": "P2_1/c", "property": "magnetic ground state among collinear orders", "method": {"name": "r²SCAN+rVV10", "program": "dft", "known_error": "On metals with no moment on V to Ni or in an f shell in our tests, it told rightly whether a magnet has a net moment or is an antiferromagnet in 4 of 7, gave moments to 7 of 18 that have no magnetic order, and made weak magnets' moments several times too large. Its competing phases and elements may have used any of our builds. Put on one zero, their energies agreed within 0.13 meV per atom in nine of ten, but about one magnetic run in fifty ended in another state."}, "notes": ["The moments are spins alone, and a site's is that within a sphere whose radius is about 0.4 of its atom's shortest bond.", "A label such as Ba3 counts that element's sites, in the structure's order.", "The polarisation is averaged over about 0.1 eV."], "caution": "Some of these results are doubtful; see the notes after them.", "values": {"magnetic_order": "ferromagnetic", "kind_of_order_is_decided_in_this_method": false, "net_moment_μB_per_formula_unit": 0.97, "magnetisation_T": 0.033, "site_moments_μB": {"Ba3": 0.03}, "spin_polarisation_at_fermi_level_percent": 86, "list_of_orders": [{"order": "parallel spins", "energy_meV_per_magnetic_atom": 0}, {"order": "no moments", "energy_meV_per_magnetic_atom": 11.8}]}, "structure": {"cell": {"a": 7.427, "b": 8.394, "c": 13.162, "beta": 123.78}, "sites": [["Ba", "4e", 0.0888, 0.2064, 0.4308], ["Ba", "4e", 0.2269, 0.6684, 0.4302], ["Ba", "4e", 0.3696, 0.052, 0.2288], ["P", "4e", 0.2004, 0.0989, 0.7467], ["N", "2a", 0, 0, 0], ["Se", "2d", 0.5, 0, 0.5]], "relaxed_in": "r²SCAN+rVV10", "starting_structure": "a calculated one from the Alexandria database"}, "ground_state": {"method": "r²SCAN+rVV10", "program": "dft", "energy_above_hull_meV_per_atom": 76}, "notes_on_the_results": {"notes": ["By their coarse meshes of k-points, the list's energies can be several meV off.", "The magnetic order is undecided, since a rougher run with opposed spins, which are slight within the atomic spheres, ended near or below parallel spins and wasn't followed up. The values are for the lowest of the other states. DFT often gives a metal weak moments that the real one lacks, so this one's may not be real.", "No state is clearly lower than this one, of those found from eight collinear starts. The list's distances and energies, per magnetic atom, are from rougher runs with fewer k-points, on the structure relaxed from parallel spins. With the full k-points, and relaxed only where that promised a gain, the best other state lies 12.0 meV per magnetic atom higher. Most of the moment lies outside the spheres of the atoms that count as magnetic, so these energies aren't couplings between those atoms' spins. One rougher run, whose opposed spins are slight within the atomic spheres, ended 3.1 meV per magnetic atom above parallel spins, and isn't counted among the other states. So parallel spins may lead by less or not at all. The atoms that count as magnetic here are 2/3 of the Ba.", "It isn't a half-metal: the minority spin has a gap of 1.25 eV, but the Fermi level lies 0.18 eV above it."]}}